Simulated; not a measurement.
{"formula": "ScUBr6", "space_group": "C2/m", "property": "effective masses", "method": {"name": "r²SCAN+rVV10 without spin–orbit coupling or phonons, as the bare bands' conductivity masses, averaged over each edge's carriers at 300 K", "program": "The DFT code and BoltzTraP2 26.3.1", "known_error": "We have no test on magnets or on bands as narrow as its holes', whose masses depend strongly on the functional, and whose real carriers often hop as small polarons."}, "notes": ["A carrier's mass is the harmonic mean over directions.", "The distance to the next band is the least at one k-point, among the states within 0.1 eV of the edge.", "The masses are averaged over magnetic domains.", "The moments are held in their order, which a real crystal may have lost at 300 K. Another order, even of nearly the same energy, can halve or double a heavy mass.", "Values are capped at 50 mₑ. A heavier mass is only rough, and the interpolation's noise can make it far too light.", "In reality an actinide's 5f bands are much changed by spin–orbit coupling and by correlation, which are left out, so the figures for any edge that is made of them are only a rough guide.", "The remaining notes are on the crystal's structure and ground state.", "A partly filled 5f shell has several states in r²SCAN, and a calculation can end in one that is up to 0.1 eV per atom above the lowest, with another gap and another ranking of the magnetic orders.", "The ground state's moments on uranium are the spins alone, without the orbital moments that spin–orbit coupling brings. The real moments on uranium, and their order, may be quite different, or they may vanish.", "r²SCAN puts the filled 5f levels of uranium too high and the empty ones too low, so the real gap may be much wider than r²SCAN's, as it was by 1.5 to 2 eV in our tests of three dioxides.", "With spin–orbit coupling a gap in r²SCAN+rVV10 is usually too narrow, so it needn't be nearer the real one than the gap without.", "r²SCAN+rVV10 can choose the wrong magnetic order, or give one to a crystal that really has none."], "caution": "Some of these results are doubtful; see the notes after them.", "values": {"electron_mass_mₑ": 2.0, "electron_masses_by_direction_mₑ": {"at 2° from [101]": 0.97, "along b": 2.9, "at 2° from [10−1]": 11}, "electron_mass_within_layers_mₑ": 1.8, "electron_density_of_states_mass_mₑ": 2.6, "effective_density_of_conduction_states_at_300_K_per_cm3": 1e+20, "distance_to_the_next_conduction_band_of_its_spin_eV": 0.03, "hole_mass_mₑ": 35, "hole_masses_by_direction_mₑ": {"along [101]": 15, "along [10−1]": "over 50", "along b": "over 50"}, "hole_mass_within_layers_mₑ": 25, "hole_density_of_states_mass_mₑ": 27, "effective_density_of_valence_states_at_300_K_per_cm3": 3.5e+21, "distance_to_the_next_valence_band_of_its_spin_eV": 0.0}, "structure": {"cell": {"a": 6.879, "b": 11.595, "c": 6.838, "beta": 107.22}, "sites": [["Sc", "2a", 0, 0, 0], ["U", "2d", 0, 0.5, 0.5], ["Br", "4i", 0.2472, 0, 0.7683], ["Br", "8j", 0.2234, 0.1631, 0.2349]], "relaxed_in": "r²SCAN+rVV10", "starting_structure": "a calculated one from the Alexandria database"}, "ground_state": {"method": "r²SCAN+rVV10", "program": "dft", "energy_above_hull_meV_per_atom": 82, "magnetic_order": "antiferromagnetic", "kind_of_order_is_decided_in_this_method": false}, "notes_on_the_results": {"notes": ["Holes: 14.8 mₑ along [101], 75 along [10−1] and 250 along b, with a harmonic mean of 35.4. Within the layers the mass runs from 14.8 mₑ along [101] to 75 along [10−1], with a harmonic mean of 24.8, or 22.9 with the heavier counted as 50. Their density-of-states mass, with all bands and valleys, is 26.9 mₑ. Two bands of one spin meet at the edge, to within 5 meV.", "The gap of these bands, 0.69 eV, is well under HSE06's, 1.92, so their edges may be other states than the real ones, or have other shapes.", "The magnetic cell is twice as large as the crystal's primitive cell. That folds the bands, so the next band can be the same one, brought from another wavevector.", "The remaining notes are on the crystal's structure and ground state.", "The magnetic order is undecided, since the states that were compared may fill their orbitals differently."]}, "run_times": {"this_property": ["r²SCAN+rVV10 single point with band energies, 5 runs (16 atoms, 90 k-points, spin-polarised): from 30 s (bands at 55 k-points) to 98 s (bands at 320 k-points) on 16 vCPUs, summing to 5.7 min.", "BoltzTraP2, band interpolation and Boltzmann transport (16 atoms, 18 bands, 429 irreducible k-points): 8 s on 4 vCPUs (Intel Xeon).", "Together these used 91 vCPU-minutes."]}}